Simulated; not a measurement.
{"formula": "MgCdSn2As4", "space_group": "I-4", "property": "second-order optical susceptibility", "method": {"name": "r²SCAN perturbation theory to third order, for the electrons at low frequency with the ions held, on the structure from r²SCAN+rVV10", "program": "The DFT code, with our own scripts for the figures over directions", "known_error": "The error of these figures isn't known, since our tests against measurement counted no such run."}, "notes": ["The response has local fields but no excitons, and keeps r²SCAN's own gap, which is about 0.6 eV on its k-mesh, though a mesh can miss the band edges.", "A direction in square brackets is a lattice vector's.", "The values leave out spin–orbit coupling."], "caution": "Some of these results are doubtful; see the notes after them.", "structure": {"cell": {"a": 6.094, "c": 11.909}, "sites": [["Mg", "2a", 0, 0, 0], ["Cd", "2c", 0, 0.5, 0.25], ["Sn", "2b", 0, 0, 0.5], ["Sn", "2d", 0, 0.5, 0.75], ["As", "8g", 0.2469, 0.2521, 0.8765]], "relaxed_in": "r²SCAN+rVV10", "starting_structure": "a calculated one from the Open Quantum Materials Database"}, "values": {"powder_d_pm_per_V": null, "largest_d_with_pump_and_harmonic_polarised_alike_pm_per_V": null}, "ground_state": {"method": "r²SCAN+rVV10", "program": "dft", "energy_above_hull_meV_per_atom": 0, "magnetic_order": "none"}, "notes_on_the_results": {"notes": ["This run failed a check, so its figures are only in these notes, as calculated, and aren't given as values. In r²SCAN+rVV10 the least direct gap is only 0.55 eV, which is too small for us to rely on a response of third order.", "d = χ⁽²⁾/2 in pm/V, with x, y and z along a, b and c: d₁₄ = −188, d₃₁ = −6.41, and symmetry gives the rest.", "Kurtz and Perry's root mean square over orientations, as for a powder, is 159 pm/V. With the pump and its harmonic polarised alike, d reaches 217 pm/V, along [221].", "The electrons' refractive index at low frequency is 3.358 for light polarised across c and 3.445 along it. Miller's ratio, the powder's d over the cube of the mean susceptibility of 10.5, is 0.138 pm/V. The run bounds its own numerical error at 0.08 pm/V in an entry of d.", "The remaining notes are on the crystal's structure and ground state.", "At its size, the gap in r²SCAN+rVV10 is typically 20 to 40% too narrow, by our tests, and can be under half the real one."]}, "run_times": {"this_property": ["r²SCAN DFPT Raman tensors and χ⁽²⁾ with their ground state (8 atoms, 4×4×4 k-mesh, 7×7×7 k-mesh for the density and further k-points of its own for the field's response): 29 min on 16 vCPUs (AMD EPYC)."]}}